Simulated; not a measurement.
{"step": "O–H → H on another O, sought towards the channel's middle, in a cell of charge +1", "site": "one of the stack's own O atoms", "place": "5.7 Å into the amorphous HfO₂ from interface 1, amorphous InGaZnO₄ under amorphous HfO₂", "stack": "amorphous HfO₂ on amorphous InGaZnO₄", "series": ["a proton's hop in amorphous HfO₂, towards the channel's middle, in a stack of amorphous HfO₂ on amorphous InGaZnO₄, by its depth at interface 1, amorphous InGaZnO₄ under amorphous HfO₂"], "model": "The clean cell has 260 atoms and is 11.0 × 11.0 Å in the plane. It repeats 14 Å of amorphous InGaZnO₄ and 12 Å of amorphous HfO₂, with no vacuum. The periodic stack has 14 Å of amorphous InGaZnO₄ and 12 Å of amorphous HfO₂, with two abrupt interfaces and no hydrogen. Both glasses were melted and quenched together, with walls to keep their cations from mixing, on the learned potential NEP89, and then annealed on the learned potential PET-MAD, while a restraint kept the layers from polarising along the normal. This one was chosen from 8 that r²SCAN relaxed, by their energies, gaps, built-in fields and odd coordinations. r²SCAN aged it by keeping whichever of 280 local disturbances lowered it, and relaxed its atoms and its period at a fixed area. It is one model of many possible local structures.", "method": "Plane-wave PAW DFT in our DFT code, with waves that fade out about a cutoff of 510 eV and end at 561, the one k-point (¼, ¼, ¼) and 0.01 eV of Gaussian smearing. A model of springs sketched routes for this step, with its possible partners and the sides from which they meet. A learned potential followed those, and proposed 2 routes. The meta-GGA r²SCAN took a single point at each one's top, and relaxed the ends of each, with all atoms free in a fixed lattice. It ran a climbing-image nudged elastic band of five inner images on 1 of them. The screened hybrid HSE06 then relaxed that route's ends and band again. The values in the double range-separated hybrid HISS are single points on HSE06's structures. A charge's periodic images are removed by this study's own solution of Komsa and Pasquarello's model for layered dielectrics. A band edge is the bulk's in the same functional, lined up by the potential in its layer. Every functional's start, top and end were solved with a search for lower electronic states. This is one step at one site of one model, and another mechanism can be lower. The energies have no vibrations, tunnelling or temperature.", "known_errors": "Against 10 measured activation energies of H₂'s reaction with dangling bonds and of the H's loss, with zero-point terms, HSE06 was 0.35 eV off on average (16% of their size). That missed our marks, but beat predicting no change between like cases. The others' mean misses were: HISS 0.36 eV (17%), r²SCAN 0.39 eV (18%). At the Si and Ge of a channel, its barriers counted from H₂ in the gas were on average 0.33 eV too low (21%), and its energies to free an H atom 0.48 eV too high (18%). Some of the measured barriers count from H₂ dissolved in the oxide, which could move that first error by 0.1 eV (6%) either way. Those are all in Si, SiGe, SiC or SiO₂, and no other material's, passivant's or step's energy was checked. In 162 cases drawn at random, a wider search from another seed found a top over 0.1 eV lower in r²SCAN for 11, by up to 1.05 eV (65% of its barrier). In 124 cases, VASP's r²SCAN barrier on the same structures differed by 0.01 eV on average (0.9%).", "notes": ["In HSE06 and r²SCAN the program warned that an end may lie above its minimum, which would make the barrier from it too low.", "In HSE06 the path dips at least 0.09 eV under its end on that side of the top, so the barrier from that dip is higher.", "The two paths differ in whether Hf172–O242 changes, so some of the functionals' spread may come from that."], "conventions": "The reaction energy is the end's less the start's. Each is this route's own local minimum, with the reactants or the products side by side, and their lowest form can lie well under it. Atoms keep their numbers in the clean stack, but for added ones and the site's own H, which follow those, and z runs across the layers. Each near atom is given in one periodic image, so a bond may cross the cell's edge. An IAO charge is an atom's charge in our DFT code's intrinsic atomic orbitals. This thin cell's gap is wider than the bulk's, so it can hold a carrier on atoms that it would leave in a thick layer.", "bonds_in_HSE06": {"broken": ["O131–Hf165", "O221–H261"], "formed": ["O131–Hf175", "O198–H261"]}, "barrier_eV": {"HSE06": 0.61, "HISS": 0.68, "r²SCAN": 0.63}, "reverse_barrier_eV": {"HSE06": 0.3, "HISS": 0.34, "r²SCAN": 0.38}, "reaction_energy_eV": {"HSE06": 0.31, "HISS": 0.34, "r²SCAN": 0.25}, "agreement_of_the_functionals": {"spread_of_the_barrier": "0.07 eV, or 11% of HSE06's barrier", "all_give_the_reaction_energy_one_sign": true}, "paths": {"HSE06": {"distance_along_it_angstrom": [0.0, 0.57, 1.19, 1.78, 2.43, 3.12, 3.75], "uncorrected_energy_eV": [0.0, 0.1, 0.61, 0.22, 0.18, 0.26, 0.27], "lengths_angstrom": {"O131–Hf165": [2.47, 2.39, 2.35, 2.37, 2.49, 2.75, 3.14], "O131–Hf175": [3.42, 3.34, 3.29, 3.31, 3.32, 3.0, 2.5], "O198–H261": [2.19, 1.89, 1.24, 0.97, 0.97, 0.96, 0.96], "O221–H261": [0.98, 0.98, 1.23, 1.92, 2.22, 2.39, 2.47]}}, "r²SCAN": {"distance_along_it_angstrom": [0.0, 0.72, 1.3, 2.0, 2.5, 3.71, 4.94], "uncorrected_energy_eV": [0.0, 0.06, 0.18, 0.61, 0.3, 0.18, 0.22], "lengths_angstrom": {"O131–Hf165": [2.52, 2.85, 3.15, 3.22, 3.19, 2.47, 3.17], "O131–Hf175": [3.4, 3.09, 2.65, 2.47, 2.51, 3.29, 2.47], "Hf172–O242": [2.65, 2.86, 2.93, 2.96, 3.04, 3.24, 3.21], "O198–H261": [2.21, 2.14, 1.95, 1.24, 0.98, 0.97, 0.97], "O221–H261": [0.98, 0.98, 0.98, 1.23, 1.8, 2.21, 2.49]}}}, "hydrogen's_vibrations_in_r²SCAN": {"moving_atoms_with_all_others_held": ["H261"], "harmonic_modes_per_cm": {"start": [754, 1058, 3283], "top": ["1133i", 1053, 1674], "end": [478, 857, 3601]}, "zero_point_energy_to_add_eV": {"barrier": {"H": -0.147, "D": -0.104}, "reverse_barrier": {"H": -0.137, "D": -0.097}, "reaction_energy": {"H": -0.01, "D": -0.007}}}, "rates": {"about": "Estimates as (kT/h) exp(−barrier/kT), with any zero-point term above, and with no entropy or tunnelling. They are for atoms that already lie as at that end, so the supply of a reactant isn't in them. A barrier under 0.15 eV has none, nor has a path with no top between its ends, or an end that is held or that lies over a dip. The isotope ratio is from the harmonic partition functions of the modes above. An error of 0.1 eV is a factor of 18 at 125 °C, and of 6 at 400 °C.", "forward at 125 °C": {"log10_per_second": {"HSE06": 7.1, "HISS": 6.2, "r²SCAN": 6.8}, "spread_in_decades": 0.9, "rate_over_that_with_D_for_every_moving_H": 3.8}, "forward at 400 °C": {"log10_per_second": {"HSE06": 9.7, "HISS": 9.2, "r²SCAN": 9.5}, "spread_in_decades": 0.5, "rate_over_that_with_D_for_every_moving_H": 2.3}, "reverse at 125 °C": {"log10_per_second": {"HSE06": 10.9, "HISS": 10.3, "r²SCAN": 9.8}, "spread_in_decades": 1.1, "rate_over_that_with_D_for_every_moving_H": 3.8}, "reverse at 400 °C": {"log10_per_second": {"HSE06": 11.9, "HISS": 11.6, "r²SCAN": 11.3}, "spread_in_decades": 0.6, "rate_over_that_with_D_for_every_moving_H": 2.4}}, "electrons_in_HSE06": {"gap of amorphous InGaZnO₄, eV": 2.62, "start": {"iao_charges": {"H261": 0.38, "O198": -0.84, "O221": -0.75}}, "top": {"iao_charges": {"H261": 0.37, "O198": -0.86, "O221": -0.78}}, "end": {"iao_charges": {"H261": 0.38, "O198": -0.81, "O221": -0.75}}}, "ends_in_HSE06": {"start": [{"atom": "H261", "bonds_angstrom": {"O221": 0.979}}, {"atom": "O198", "bonds_angstrom": {"Hf146": 2.099, "Hf164": 2.126, "Hf159": 2.316}, "bond_angles_degrees": [95.9, 100.0, 150.6]}, {"atom": "O221", "bonds_angstrom": {"H261": 0.979, "Hf164": 2.076, "Hf167": 2.186}, "bond_angles_degrees": [104.0, 108.3, 135.4]}], "end": [{"atom": "H261", "bonds_angstrom": {"O198": 0.963}}, {"atom": "O198", "bonds_angstrom": {"H261": 0.963, "Hf146": 2.309, "Hf164": 2.374, "Hf159": 2.414}, "bond_angles_degrees": [91.4, 96.3, 96.4, 97.5, 140.1, 147.8]}, {"atom": "O221", "bonds_angstrom": {"Hf164": 1.92, "Hf167": 2.017}, "bond_angles_degrees": [142.0]}]}, "near_atoms_in_HSE06_angstrom": {"start": {"H261": [-0.05, -0.51, 0.7], "O221": [0.72, -1.08, 0.54], "O198": [0.1, 1.15, -0.71], "Hf164": [1.92, 0.06, -0.72], "O131": [-1.31, 0.57, 1.69], "Hf159": [-1.64, 2.17, 0.43], "O201": [-0.2, -2.62, -1.47], "Hf167": [0.06, -3.16, 0.6], "O187": [-3.0, -1.0, -0.02], "O254": [-0.82, -2.34, 2.3], "O248": [3.12, 1.02, 0.58], "Hf146": [0.71, 2.87, -1.76], "Hf176": [-0.72, -0.51, 3.37], "O73": [2.45, 1.92, -1.68], "O129": [-2.68, 1.7, -1.38], "O64": [-0.03, 3.57, 0.04], "O88": [3.29, -1.55, -0.59], "O84": [-0.47, 2.09, -3.19], "O126": [1.27, -0.9, 3.62], "O130": [-0.96, -0.66, -3.79], "Hf165": [-3.62, -0.3, 1.83], "Hf143": [-2.2, 1.02, -3.3], "O202": [3.52, -1.46, 1.96], "O92": [1.71, -3.69, 1.64], "Hf175": [-1.01, 3.2, 3.86]}, "top, those over 0.1 Å from the start": {"H261": [0.0, 0.0, 0.0], "O221": [0.64, -0.99, 0.35], "O198": [-0.02, 1.09, -0.58], "Hf164": [2.04, -0.02, -0.7], "O131": [-1.46, 0.68, 1.79], "Hf159": [-1.72, 2.24, 0.48], "Hf167": [0.07, -3.05, 0.58]}, "end, those over 0.1 Å from the start": {"H261": [-0.65, 0.3, -0.76], "O221": [0.85, -1.2, 0.51], "O198": [-0.1, 1.08, -0.62], "Hf164": [1.98, -0.08, -0.57], "O131": [-1.04, 1.25, 2.09], "Hf159": [-1.74, 2.38, 0.57], "O201": [-0.4, -2.53, -1.48], "O187": [-2.94, -0.87, 0.08], "Hf146": [0.64, 2.94, -1.77], "Hf176": [-0.64, -0.46, 3.27], "O73": [2.31, 1.93, -1.54], "O88": [3.42, -1.51, -0.6], "Hf165": [-3.76, -0.3, 1.89], "Hf175": [-1.01, 3.08, 3.8]}}, "run_times": ["r²SCAN relaxation in our DFT code (260 atoms): 120 s on 16 vCPUs (AMD EPYC).", "r²SCAN single point with a search for lower states in our DFT code, 4 runs (260 to 261 atoms): 162 to 307 s each on 32 vCPUs (AMD EPYC).", "sketches of the reaction's routes from a model of springs: 3 s on 2 vCPUs (AMD EPYC).", "searches for saddles and their ends with a learned potential, and not DFT (261 atoms): 20 s on one shared H100.", "r²SCAN single point in our DFT code, 2 runs (261 atoms): 90 to 101 s each on 16 vCPUs (Intel Xeon).", "r²SCAN relaxation of a reaction's end in our DFT code, 4 runs (261 atoms): 231 to 319 s each on 16 vCPUs (AMD EPYC).", "r²SCAN elastic band in our DFT code (261 atoms): 979 s on 32 vCPUs (AMD EPYC).", "HSE06 relaxation in our DFT code (260 atoms): 395 s on 32 vCPUs (AMD EPYC).", "HSE06 single point with a search for lower states in our DFT code, 2 runs (260 to 261 atoms): 62 to 70 s each on one H100.", "HSE06 relaxation of a reaction's end in our DFT code, 2 runs (261 atoms): 23 s each on one H200.", "HSE06 elastic band in our DFT code (261 atoms): 147 s on one H100.", "HSE06 single point with a search for lower states in our DFT code, 2 runs (261 atoms): 59 to 62 s each on one H200.", "HISS single point with a search for lower states in our DFT code, 4 runs (260 to 261 atoms): 79 to 124 s each on one H200.", "r²SCAN displacements of hydrogen in our DFT code, 3 runs (261 atoms): 359 to 440 s each on 16 vCPUs (AMD EPYC)."]}